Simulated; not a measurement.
{"formula": "BaGaF5", "space_group": "P2_12_12_1", "property": "point defect", "of": {"defect": "O on F's site", "site": ["F", "4a", 0.0158, 0.8619, 0.002]}, "method": {"name": "HSE06 supercell at one k-point, with the atoms held where r²SCAN left them after a search in PBEsol, and corrected for its size", "program": "VASP 6.6.1, with our DFT code for the band gap and the permittivities, and pydefect 0.10.1 for the correction"}, "notes": ["The remaining notes are on the crystal's structure and ground state.", "The gap of a halide in r²SCAN is typically 25 to 35% too narrow, by our tests."], "caution": "Some of these results are doubtful; see the notes after them.", "values": {"stable_charges": null, "transition_levels": null}, "structure": {"cell": {"a": 4.93, "b": 5.679, "c": 13.933}, "sites": [["Ba", "4a", 0.2243, 0.1561, 0.1586], ["Ga", "4a", 0.1802, 0.1428, 0.4152], ["F", "4a", 0.0158, 0.8619, 0.002], ["F", "4a", 0.0356, 0.8945, 0.4846], ["F", "4a", 0.1189, 0.648, 0.1701], ["F", "4a", 0.1612, 0.0731, 0.8295], ["F", "4a", 0.1905, 0.6018, 0.8447]], "relaxed_in": "r²SCAN", "starting_structure": "a measured one from the Crystallography Open Database"}, "ground_state": {"method": "r²SCAN", "program": "our DFT code", "energy_above_hull_meV_per_atom": 0, "magnetic_order": "none"}, "notes_on_the_results": {"notes": ["Charges from +3 to −1 were calculated, in a supercell of 112 atoms whose images lie 11.4 Å apart. There, at one mean-value k-point, away from Γ, VASP relaxed 21 defect structures with PBEsol, and then, with r²SCAN, the best at each charge that the defect held. A relaxation stops, often at its first step in the second functional, once it is predicted to gain under 4 meV more in the first or 8 meV in the second, and that gain is counted. One that runs out of steps may have up to 50 meV left. The size correction (after Kumagai and Oba) uses a static permittivity of 8.8 to 9.1 by axis. Of three sites it is on the one that is lowest at a charge of −1, by 0.91 and 1.07 eV in PBEsol. Its other charges were started only there, and on another site its levels may differ. Of the five sites that F has, only three were calculated.", "VASP then ran HSE06 on five of the defect's structures and on the perfect cell, with the atoms held. Those are the states that were stable in r²SCAN or might become so, and the hybrid hasn't tested any other charge. The valence-band top is the perfect cell's highest level, moved by r²SCAN's step from its k-point to the true top, and the gap of 8.5 eV is HSE06's by our DFT code.", "Its levels in HSE06 aren't settled, since not every run finished soundly.", "Counting from the valence-band top, the study from r²SCAN's energies, in the same gap, has (+3/+2) at 0.18 eV; (+2/+1) at 0.90 eV; (+1/0) at 1.83 eV; (0/−1) at 3.59 eV.", "These further numbers aren't settled. By HSE06's own states, at +2, +1, 0 and −1, (+2/+1) lies 0.85 eV above the valence-band top, (+1/0) lies 1.98 eV above the valence-band top and (0/−1) lies 3.59 eV above the valence-band top.", "The remaining notes are on the crystal's structure and ground state.", "Learned potentials relaxed some other structures of this formula and put them higher, and DFT didn't calculate them, so one may still be lower."], "on_the_method": {"known_error": "Only two deep acceptors' levels were checked, which were 0.06 and 0.13 eV deeper than measured."}}, "run_times": {"this_property": ["Our DFT code, r²SCAN single point (28 atoms, 24 k-points): 24 s on 4 vCPUs (AMD EPYC).", "Our DFT code, HSE06 single point with band energies (28 atoms, 18 k-points, bands at 1 k-point): 2.1 min on 16 vCPUs (AMD EPYC).", "Our DFT code, r²SCAN single point with band energies (28 atoms, 64 k-points, bands at 4 k-points): 36 s on 4 vCPUs (AMD EPYC).", "Our DFT code, r²SCAN DFPT Γ-point phonons, permittivity and Born charges with their ground state (28 atoms, 24 k-points, further k-points of its own for the field's response): 1.9 min on 16 vCPUs (AMD EPYC).", "pydefect, finite-size charge corrections, 26 runs: 2 to 3 s each on 4 vCPUs, summing to 67 s.", "Its runs, timed or not, include those on the perfect crystal, and the semilocal search for the defect's structures."]}}